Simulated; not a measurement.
{"formula": "LiAgV2O4F4", "space_group": "P2/c", "property": "effective masses", "method": {"name": "r²SCAN without spin–orbit coupling or phonons, as the bare bands' conductivity masses, averaged over each edge's carriers at 300 K", "program": "The DFT code and BoltzTraP2 26.3.1"}, "notes": ["A carrier's mass is the harmonic mean over directions.", "The distance to the next band is the least at one k-point, among the states within 0.1 eV of the edge.", "Values are capped at 50 mₑ. A heavier mass is only rough, and the interpolation's noise can make it far too light.", "Coordinates of k are in the reciprocal axes of the conventional cell.", "The remaining notes are on the crystal's structure and ground state.", "r²SCAN puts Cu's and Ag's filled d levels too high, so such a compound's gap is typically 0.8 to 1.5 eV too narrow, and can close."], "caution": "Some of these results are doubtful; see the notes after them.", "structure": {"cell": {"a": 9.859, "b": 5.718, "c": 4.856, "beta": 91.04}, "sites": [["Li", "2e", 0, 0.162, 0.25], ["Ag", "2f", 0.5, 0.1863, 0.25], ["V", "4g", 0.2477, 0.3312, 0.7483], ["O", "4g", 0.3255, 0.4057, 0.4394], ["O", "4g", 0.3514, 0.1404, 0.8755], ["F", "4g", 0.1147, 0.1408, 0.5987], ["F", "4g", 0.1237, 0.3753, 0.0502]], "relaxed_in": "r²SCAN", "starting_structure": "a measured one from the Crystallography Open Database"}, "values": {"electron_mass_mₑ": 20, "electron_masses_by_direction_mₑ": {"at 2° from c": 9.2, "along b": 33, "at 2° from the normal to the bc plane": "over 50"}, "electron_density_of_states_mass_mₑ": 23, "effective_density_of_conduction_states_at_300_K_per_cm3": 2.8e+21, "conduction_bottom_at": "near k = (0.33, 0.5, −0.17)", "distance_to_the_next_conduction_band_eV": 0.0, "hole_mass_mₑ": 22, "hole_masses_by_direction_mₑ": {"along c": 12, "along b": 21, "along a": "over 50"}, "hole_density_of_states_mass_mₑ": 21, "effective_density_of_valence_states_at_300_K_per_cm3": 2.5e+21, "valence_top_at": "near k = (0.06, 0.3, 0.08)", "distance_to_the_next_valence_band_eV": 0.0}, "ground_state": {"method": "r²SCAN", "program": "dft", "energy_above_hull_meV_per_atom": 0, "magnetic_order": "none"}, "notes_on_the_results": {"notes": ["Electrons, whose edge lies at a point near k = (0.33, 0.5, −0.17): 9.18 mₑ at 2° from c, 33.3 along b and 89 at 2° from the normal to the bc plane, with a harmonic mean of 20.0. Their density-of-states mass, with all bands and valleys, is 23.1 mₑ. At the edge's own wavevector, the next band lies 0.06 eV higher. Among the states within 0.1 eV of the edge, that vertical distance falls to zero.", "Holes, whose edge lies at a point near k = (0.06, 0.3, 0.08): 12.0 mₑ along c, 21.2 along b and 190 along a, with a harmonic mean of 22.1. Their density-of-states mass, with all bands and valleys, is 21.4 mₑ. At the edge's own wavevector, the next band lies 0.09 eV lower. Among the states within 0.1 eV of the edge, that vertical distance falls to zero."], "on_the_method": {"known_error": "We have no test on bands as narrow as its electrons' and holes', whose masses depend strongly on the functional, and whose real carriers often hop as small polarons."}}, "run_times": {"this_property": ["r²SCAN single point with band energies, 5 runs (24 atoms, 36 k-points): from 11 s (bands at 57 k-points) to 36 s (bands at 320 k-points) on 16 vCPUs (AMD EPYC), summing to 2.0 min.", "r²SCAN single point with band energies (24 atoms, 36 k-points, bands at 2 k-points): 13 s on 4 vCPUs (AMD EPYC).", "BoltzTraP2, band interpolation and Boltzmann transport (24 atoms, 8 bands, 579 irreducible k-points): 8 s on 4 vCPUs (AMD EPYC).", "Together these used 34 vCPU-minutes."]}}